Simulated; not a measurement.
{"formula": "Li9Ge4", "space_group": "Cmcm", "property": "relaxed structure and formation energy", "method": {"name": "r²SCAN", "program": "dft", "known_error": "On alloys and other crystals with few anions or none in our tests, it missed measured formation enthalpies by 0.05 eV per atom and volumes by 1.5% on average. Its competing phases and elements may have used any of our builds. Put on one zero, their energies agreed within 0.13 meV per atom in nine of ten, but about one magnetic run in fifty ended in another state."}, "notes": ["A learned potential took the relaxation's first steps, and DFT finished it. No distortion of lower symmetry was looked for, except any that an order of spins or orbitals brings, so the crystal may be unstable against one.", "The hull is built from a list of measured and predicted phases of these elements, in the same method. Most of those were relaxed by a learned potential and then loosely by DFT, which in a few left the potential's cell as it was.", "The states at the Fermi level are averaged over about 0.1 eV.", "A label such as Li1 counts that element's sites, in the structure's order.", "The crystal's structure is within 0.1 Å of space group P6_3/mmc.", "The formation energy is relative to bcc Li and diamond Ge."], "structure": {"cell": {"a": 4.442, "b": 7.686, "c": 23.584}, "sites": [["Li", "4c", 0, 0.1678, 0.25], ["Li", "8f", 0, 0.1674, 0.1312], ["Li", "8f", 0, 0.1671, 0.0164], ["Li", "8f", 0, 0.1662, 0.5937], ["Li", "8f", 0, 0.501, 0.1751], ["Ge", "8f", 0, 0.1655, 0.6997], ["Ge", "8f", 0, 0.5003, 0.0538]], "relaxed_in": "r²SCAN", "before_relaxation": {"source": "a calculated one from the Materials Project", "space_group": "Cmcm", "cell": {"a": 4.407, "b": 7.684, "c": 23.531}, "sites": [["Li", "4c", 0, 0.1536, 0.25], ["Li", "8f", 0, 0.1533, 0.1316], ["Li", "8f", 0, 0.1632, 0.0171], ["Li", "8f", 0, 0.1762, 0.5934], ["Li", "8f", 0, 0.4873, 0.1764], ["Ge", "8f", 0, 0.1796, 0.6993], ["Ge", "8f", 0, 0.4945, 0.0541]]}}, "values": {"formation_energy_eV_per_atom": -0.377, "energy_above_hull_meV_per_atom": 11, "cohesive_energy_eV_per_atom": 2.66, "band_gap_eV": 0.0, "states_at_fermi_level_per_eV_per_atom": 0.19, "unenhanced_sommerfeld_coefficient_mJ_per_K2_per_mol_of_atoms": 0.45, "density_g_per_cm3": 2.91, "volume_Å3_per_atom": 15.48, "magnetic_order": "none", "dimensions_of_bonding": 3, "is_polar": false, "nearest_neighbours_Å": {"Ge–Ge": 2.37, "Li–Ge": 2.5, "Li–Li": 2.6}, "neighbours": {"Li1": "8 Li (2 at 2.80 and 6 at 3.11 Å) and 6 Ge (2 at 2.82 and 4 at 2.83 Å)", "Li2": "8 Li (4 at 2.71, 3 at 2.76 and 1 at 2.80 Å) and 6 Ge (3 at 3.03, 1 at 3.14 and 2 at 3.15 Å)", "Li3": "8 Li (5 at 2.60 to 2.71 and 3 at 3.14 Å) and 6 Ge (3 at 2.71 and 3 at 3.05 Å)", "Li4": "4 Ge (1 at 2.50 and 3 at 2.73 Å) and 10 Li (4 at 2.60 to 2.71 and 6 at 3.14 to 3.20 Å)", "Li5": "4 Ge (3 at 2.63 and 1 at 2.86 Å) and 9 Li (3 at 2.76, 3 at 3.11 and 3 at 3.20 Å)", "Ge1": "1 Ge at 2.37 Å and 10 Li at 2.50 to 3.03 Å", "Ge2": "1 Ge at 2.54 Å and 13 Li at 2.71 to 3.15 Å"}, "lowest_mixture_of_other_formulas": [{"formula": "Li5Ge2", "space_group": "R-3m", "share_of_atoms": 0.897, "formation_energy_eV_per_atom": -0.389, "structure_is_by_analogy": true}, {"formula": "LiGe", "space_group": "I4_1/a", "share_of_atoms": 0.103, "formation_energy_eV_per_atom": -0.302, "structure_is_from": "the Materials Project"}], "energy_above_that_mixture_meV_per_atom": 4}, "measured": ["Measured: density 2.71 g/cm³ (single crystal, X-ray density, X-ray diffraction).", "Measured: volume 16.61 Å³/atom (diffraction)."], "notes_on_the_results": {"notes": ["The crystal lies 11 meV per atom above another structure of this formula, one built by analogy with a form of Li₉Si₄, in space group C2/m. That structure has a formation energy of −0.388 eV per atom and 15.8 Å³ per atom, and is listed with 13 atoms in its primitive cell. On its own mesh of k-points, that structure's gap is zero in r²SCAN.", "No moments survive from a start with parallel spins."]}, "run_times": {"relaxation_and_ground_state": ["The learned potential PET-MAD, first guess at the structure, which DFT may not use (26 atoms): 23 s on 4 vCPUs (Intel Xeon).", "r²SCAN single point (26 atoms, 25 k-points, spin-polarised): 26 s on 4 vCPUs (AMD EPYC).", "r²SCAN single point, 2 runs (26 atoms, 96 k-points, light settings): 8 s and 13 s (spin-polarised) on 16 vCPUs (AMD EPYC).", "r²SCAN relaxation, 3 runs (26 atoms): from 18 s (120 k-points, 3 steps) to 24 s (120 k-points, 6 steps) on 16 vCPUs (AMD EPYC), summing to 61 s.", "r²SCAN single point with band energies (26 atoms, 128 k-points, bands at 108 k-points): 19 s on 16 vCPUs (AMD EPYC).", "Together these used 30 vCPU-minutes."]}}